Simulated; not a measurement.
{"formula": "Ni3Al", "space_group": "Pm-3m", "property": "the elastic constants, and the bulk, shear and Young's moduli", "method": {"name": "small strains, starting from the crystal as relaxed in r²SCAN", "program": "our DFT code", "run_in": "r²SCAN", "as_run": ["Our DFT code strained the relaxed crystal, in r²SCAN."], "in_general": "The cell is strained slightly along each independent direction, its atoms are relaxed, and the elastic constants are read from the stresses, in the ground state's own method and magnetic order. The moduli are Hill's means for a dense polycrystal at 0 K. They say how a perfect crystal gives at first, and nothing of when it yields or breaks. Our DFT code, VASP or ABINIT gives the forces and stresses, and our own scripts fit the constants to them. Outside our DFT code they also relax the atoms, and they correct VASP's stress for its cutoff."}, "notes": ["Our DFT code strained the relaxed crystal, in r²SCAN."], "structure": {"cell": {"a": 3.526}, "sites": [["Ni", "3c", 0, 0.5, 0.5], ["Al", "1a", 0, 0, 0]], "relaxed_in": "r²SCAN", "starting_structure": "a calculated one from the Materials Project"}, "values": {"bulk_modulus_in_GPa": 203, "shear_modulus_in_GPa": 102, "Young's_modulus_in_GPa": 261}, "notes_on_the_results": {"notes": ["Elastic constants in GPa (atoms relaxed under strains of about 2%): C₁₁ = 276, C₁₂ = 166, C₄₄ = 154.", "A polycrystal, by Hill's mean: bulk modulus 203 GPa, shear modulus 102 GPa, Young's modulus 261 GPa, Poisson's ratio 0.28."]}, "run_times": {"this_calculation": ["Our DFT code, r²SCAN relaxation in a fixed cell for the elastic constants, 3 runs (4 atoms, 21×21×21 k-mesh, spin-polarised, 1 step): 17 to 77 s each on 16 vCPUs (Intel Xeon), summing to 2.5 min."]}}